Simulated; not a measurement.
{"formula": "VRuGe", "space_group": "P-3m1", "property": "electric field gradients and quadrupole couplings", "method": {"name": "r²SCAN", "program": "dft", "known_error": "In our tests on 74 crystals, none a known magnet or with a U, 83 quadrupole couplings lay typically 10% from the measured ones, but small ones can be far off, and in four salts with nearly degenerate d orbitals Fe's Mössbauer splittings were mostly 1.6 to 3 times too large."}, "notes": ["The gradients are for atoms at rest. Vzz is the tensor's principal value of largest size. A coupling is the size of eQVzz/h, for the isotope's tabulated quadrupole moment Q (Stone, IAEA, INDC(NDS)-0833, 2021). A site's number counts its element's sites in the structure's order.", "The gradients are those of the magnetic state, whose order, uneven filling of the orbitals or slight distortion can give a site a gradient or an asymmetry that the structure's symmetry forbids. Where it makes a site's atoms differ, the largest is given. An NQR line leaves out the hyperfine field of that order, which would split it.", "The remaining notes are on the crystal's structure and ground state.", "r²SCAN can give a metal moments that are too large, or that the real one lacks, and can choose the wrong order.", "r²SCAN's large moments on V made several metals' volumes over 5% too large in our tests."], "caution": "Some of these results are doubtful; see the notes after them.", "values": {"sites": {"V1": {"Vzz_1e21_V_per_m2": -1.96, "asymmetry": 0.0, "Vzz_axis": "along c (towards a neighbouring V)", "isotope": "51V", "quadrupole_coupling_size_MHz": 2.46, "highest_NQR_line_MHz": 0.527}, "V2": {"Vzz_1e21_V_per_m2": -1.95, "asymmetry": 0.0, "Vzz_axis": "along c (towards a neighbouring V)", "isotope": "51V", "quadrupole_coupling_size_MHz": 2.45, "highest_NQR_line_MHz": 0.524}, "Ru": {"Vzz_1e21_V_per_m2": 2.02, "asymmetry": 0.0, "isotope": "101Ru", "quadrupole_coupling_size_MHz": 22.5, "highest_NQR_line_MHz": 6.75}, "Ge": {"Vzz_1e21_V_per_m2": 0.69, "asymmetry": 0.0, "isotope": "73Ge", "quadrupole_coupling_size_MHz": 3.27, "highest_NQR_line_MHz": 0.544}}}, "structure": {"cell": {"a": 4.286, "c": 5.147}, "sites": [["V", "1a", 0, 0, 0], ["V", "1b", 0, 0, 0.5], ["Ru", "2d", "1/3", "2/3", 0.1902], ["Ge", "2d", "1/3", "2/3", 0.6943]], "relaxed_in": "r²SCAN", "starting_structure": "a calculated one from the Alexandria database"}, "ground_state": {"method": "r²SCAN", "program": "dft", "energy_above_hull_meV_per_atom": 72, "magnetic_order": "ferrimagnetic"}, "notes_on_the_results": {"notes": ["By Löwdin's projections, V1's d orbitals hold 3.84 electrons, and dxy + dx²−y² − (dxz + dyz)/2 − dz² is −0.33, with z along the axis of Vzz; V2's d orbitals hold 4.02 electrons, and dxy + dx²−y² − (dxz + dyz)/2 − dz² is −0.11, with z along the axis of Vzz. These counts move charge from anions to cations, so they compare only between sites with like neighbours, and to about 0.03 electron. A positive imbalance makes Vzz more positive, but uneven p orbitals, which aren't counted, often outweigh it.", "At Ru and Ge, a coarser mesh of k-points may change the gradient by up to a quarter, or by 0.04 × 10²¹ V/m² where it is small.", "The remaining notes are on the crystal's structure and ground state.", "The crystal's relaxation began in space group C2/m with 6 atoms in the primitive cell, and ended within 0.03 Å of the higher symmetry of space group P-3m1."]}, "run_times": {"this_property": ["r²SCAN single point with electric field gradients, 2 runs (6 atoms, spin-polarised): 2.6 min (2,250 k-points) and 2.6 min (4,693 k-points) on 16 vCPUs (Intel Xeon).", "r²SCAN single point (6 atoms, 1,152 k-points, spin-polarised): 24 s on 16 vCPUs (AMD EPYC).", "Together these used 90 vCPU-minutes."]}}